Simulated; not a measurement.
{"film": "CoSi2", "face": "CoSi₂(110)", "precursor": "Co(CH2CHCH2)(CO)3", "co_reactants": ["SiH4", "H2"], "about": "A calculated cycle of thermal atomic layer deposition (ALD), in growth on one face of the film itself, so it says nothing of nucleation on another material. Its values are calculated, and use a measurement only where they say so. The precursor and the process may never have been tried, and volatility wasn't calculated. * marks an adsorbed species, (g) a gas and (s) a solid. Formulas show which atoms are joined, and no multiple bonds.", "caveat": "In rev-vdW-DF2's tests of this slab with Cl, CO and an adatom, a finer k-mesh than the energies' moved an energy of adsorption by up to 0.03 eV (1.8%), a wider cell (where the site was the same) by 0.02 eV (1.3%), and more held layers by 0.03 eV (1.8%), where the percentages are of those energies' mean size.", "series": ["Thermal ALD on CoSi₂(110) with SiH4 and then H2, in which the metal's precursor changes", "Thermal ALD on CoSi₂(110) from Co(CH2CHCH2)(CO)3, in which the co-reactant changes", "Thermal ALD from Co(CH2CHCH2)(CO)3 and SiH4 and then H2, in which the film or its face changes"], "conditions": "Co(CH2CHCH2)(CO)3 at 10 Pa for 2 s, then SiH4 at 100 Pa for 10 s, then H2 at 100 Pa for 10 s, each followed by 5 s in vacuum.", "method": {"slab": "The slab was cut from the crystal at rev-vdW-DF2's lattice (a = 5.349 Å), and is 7.6 Å thick, with its lowest 60% of atoms held and Co and Si outermost. In rev-vdW-DF2 its surface energy is 16% above that of the lowest face that was tried, (111), at chemical potentials midway between those of the film's equilibria with its two neighbouring solids.", "dft": "Plane-wave PAW DFT in our DFT code. Each adsorbed fragment and each step was calculated alone on a slab about 11 to 14 Å wide. Learned potentials proposed poses and paths, and rev-vdW-DF2 gave the structures and the adsorbates' harmonic vibrations. r²SCAN+rVV10, optB88-vdW and RPBE are single points on those. optB88-vdW is close kin to rev-vdW-DF2, so their agreement shows little. RPBE has no dispersion, and can leave a molecule unbound on those structures, which acts as a false barrier to its landing, so its kinetics means little for bulky precursors.", "network": "The steps were listed by rule: the loss of each ligand, the scissions of small fragments, chosen transfers of H and of ligands, and the ways to volatile products. A step outside that list may be faster. A metal complex or silane that any of our cycles doses is taken only in the pose in which it lands, even where a step makes it on the face. Some have a form that is lower by 0.2 to about 2 eV, so such a step can be far too slow. A larger ligand breaks down only by the one or two routes that a rough search with the learned potential PET-MAD found easiest, and takes H in one order. That choice matters: for one Ru precursor, adding other cycles' carbon fragments cut the growth 7 to 600 times, and the precursor's own deposition thousands of times.", "rates": "Harmonic transition-state theory, on the adsorbates' own modes less a saddle's lowest, with those under 50 cm⁻¹ raised to that, and ideal gases with their full entropy. There's no tunnelling, and equivalent paths count once. Diffusion and a molecule's landing in its adsorbed state are assumed to have no barrier. An atom joins or leaves a solid, with no barrier, as a bare adatom. On a flat face a lone one usually lies well above the solid, so the last ligand may leave more easily at a real step or island. A metal atom can also do so with one of the face's O, as at a kink, and in a further run with one halogen. Either can give etching, which may or may not be real. Where DFT's layers of a compound film's own elements, or of Al or Zn, gather into islands, atoms also pass straight between those and the solids, which can speed etching as well as growth, though a step's values are a lone adatom's. Other atoms first have to leave theirs.", "simulation": "Our own mean-field rate equations, with 15 sites a nm² and nothing fitted to measurements, ran from the clean face for up to 100 cycles. Residues can go on building up for thousands, so even a growth that isn't marked as still changing may later fall, or stop. By-products never return, one with a metal, Si or B but no C or H leaves no faster than its vapour pressure in that functional allows (where it isn't also a reactant, and the calculated solids and 100 Pa of O2 can make it up; RPBE's is often many powers of ten above the others', and can give false etching), and the face keeps its structure. In a cycle, residues stay on top and block the face, and a solid that their chemical potentials favour is only noted. The precursor was also run by itself, on the steps that all its cycles on this face share, and once more with its metal's carbides, nitrides, oxides and phosphides free to grow and one atomic layer of the film within reach. Any carbon of its own can also become graphite, with no barrier, in a third such run, and in no other. In those three its own O, and its N except on a nitride, are crowded as its other fragments are. No other solid has a surface of its own, so the model can miss the growth of an oxide that ends a real window. The cycles ended sooner only where they repeated exactly, or were very slow to integrate. Any others are marked as still changing if their deposit varied by over 5% plus 0.005 atoms a nm² in the last 30, unless they swing. A swing's mean can depend on the time steps. The metal and each calculated compound of the film's two elements can grow, with no barrier to nucleation or to mixing, though a bare metal atom reaches a compound only through its pure solid, and one atomic layer of the earlier film can react in each cycle, or in the whole of a reactant's run by itself. Many windows rest on that depth. Si or B that nothing takes up stays adsorbed, so its dose limits itself by assumption. Bare foreign adatoms that are under 1e-20 a site name no solid, unless the face also holds islands of them, or bare carbon chains.", "crowding": "A fragment's binding weakens as in DFT's layers of it, or of one with the same two or more atoms other than H, and steeply beyond the densest, which a small cell can make too sharp for a large ligand. Any other, and NH3, is raised by the layer's spreading pressure times its van der Waals footprint, and if it's volatile by at most its binding. Any attraction in DFT's layers is left out, unless single atoms gather into islands. A gas with a calculated vapour pressure counts as volatile above 1e-4 Pa, a sharp switch that can itself start or stop the growth. Only this cycle's own layers lend their curves, so another cycle on this face may crowd the same fragment differently. A molecule that may lie on top of the layer takes almost no room, so one that evaporates slowly can pile up past a layer. A metal complex's saddle is raised as its reactants are, and any other by the mean of its two sides. There are no hydrogen bonds between unlike species, so NH3 and H2O are hindered too much. In 5678 of our rev-vdW-DF2 calculations of a fragment or a saddle in a layer of another, made after this rule was chosen, the mean rise was 0.52 eV, and 0.80 eV by this rule, whose mean error was 0.50 eV (77% of the rises' mean size). 40% of those layers were of O, CO, Cl or F, and 75% on pure metals. A full layer can jam, since a step's products need their whole size in it, which can give a false lack of growth. Growth can be very sensitive to those sizes: making one residue 7% smaller cut one cycle's a hundredfold, and giving fragments that differ only in H their own sizes, in place of one, moved some onsets by over 200 K, in several functionals alike. The model also assumes that H crowds only H, that bare metal atoms crowd only each other, that a co-reactant's own O, N, halogen, Si, B, Al or Zn species crowd only each other (but for O beside a halide or oxide precursor), and that all the rest crowd each other. In DFT's layers those groups do crowd each other. The assumption stands in for a real layer's defects and for reactions on top of it, so the groups' amounts can add up to more than a real face holds. One further run has a single group. Where a layer was calculated in two cells, and its lone fragment binds more strongly in the wider one than in the narrower, that gain is left out, as is any smaller repulsion."}, "checks_against_measurements": ["This model missed our pass mark against published processes (70% of each outcome right, and temperatures within 50 K, better than guessing their median and 75% in order). So did an earlier version, whose cases guided its changes. It ran at its own doses, on flat faces, and is fitted to no case, but wasn't built blind to any. Growth counted, self-limited or not, at any temperature that the paper tried, unless one foreign solid stayed favoured. The figures are rev-vdW-DF2's. Its new cases are too few for a pass. Of 6 processes that grew the metal, it grew it in 3, but all of those are just old cases with one more dose. In 6 that grew an oxide or a nitride, it grew no metal, but nothing else either. For 7 precursors, its temperatures of decomposition were a mean 219 K from the published ones (42% of the absolute temperature; +162 K with its sign), or 120 K (23%; +40 K) if their carbon can become graphite, against 85 K for guessing their median. Many of the published ones are only upper bounds, and one is disputed. On the old cases, which are no test of the changes, it grew the metal in 19 of the 24 that did (RPBE in 4, and rev-vdW-DF2 in 2 if every adsorbate crowds every other), and wrongly in 3 of the 11 that didn't. It was off by 78 K (16%; +58 K) in 18 lowest reported temperatures of growth, against 47 K for guessing, and by 267 K (50%; +255 K) in 8 of decomposition, or 126 K (24%; +37 K) with graphite, against 86 K. Temperatures outside 50 to 650 °C count as those ends, and without graphite 9 of the 15 precursors didn't decompose below 650 °C. Most of the processes that grew the metal burn the ligands of Ru, Rh or Ir, and none confirms the model's growth from a chloride, or of a silicide or an aluminide.", "The model also missed our pass mark on published processes for Co, Cu, Ni, Pt, W and four nitrides, with no silicide or aluminide among them. They were listed beforehand, but the model was then changed after runs on closely related cycles, and a few weren't calculated. In rev-vdW-DF2 it grew the metal in 13 of 15 that did (7 if every adsorbate crowds every other, and 4 in RPBE), though two of those were only a Cu precursor's own decomposition. The count stayed at 13 until more of nitrogen's steps were added, which made it 14, but that came after these results had been seen, so the gain is no test. It grew the metal in just 2 of 12 more that had been set aside as poorer tests. It grew a conducting nitride in 2 of 10 that did, and only from 450 °C. Of 28 that gave an oxide, another nitride or nothing, it wrongly grew the conductor in 11 (4 with that crowding), and nothing in 14. With O₂ or O₃ as the only co-reactant, all 12 processes of Co, Cu, Ni and W really gave oxides, but it gave the metal in 7. It was off by a mean 122 K (23% of the absolute temperature; +89 K with its sign) in 11 lowest reported temperatures of growth, most of all on the nitrides, against 79 K for guessing their median. In 11 temperatures of decomposition, many only bounds and none on Cu or Ni, it was off by 264 K (51%; +264 K), or 135 K (26%; +84 K) with graphite, against 66 K. Those figures count as 650 °C the 2 that didn't grow below that, and the 7 that didn't decompose (1 with graphite).", "Against the tabulated enthalpies of 26 whole reactions of 12 precursors (halides, carbonyls and RuO₄), for each molecule of precursor, the mean absolute error was 1.57 eV (47% of the mean size) in rev-vdW-DF2, 1.59 (47%) in r²SCAN+rVV10, 1.94 (57%) in optB88-vdW and 1.76 (52%) in RPBE. Every one was too far uphill in every method, so the methods' spread doesn't show this error. VASP repeated three of them in all but RPBE, and was a further 0.05 to 0.36 eV uphill (2% to 13% of the error). In rev-vdW-DF2, 93 differences between them of over 0.3 eV (5.1 on average) were 15% off, and 95% had the right sign. So rev-vdW-DF2 missed our pass mark (0.5 eV and 15%). For 3 that burn two precursors' ligands, the mean absolute error was 5.53 eV (8.9% of the mean size) in rev-vdW-DF2, 4.46 (7.1%) in r²SCAN+rVV10, 5.67 (9.1%) in optB88-vdW and 4.88 (7.8%) in RPBE. So rev-vdW-DF2 missed our pass mark (the same).", "Against 15 barriers of small molecules on Ru, Rh, Ir and NiAl, derived from measurements (three are those of functionals that match molecular beams, one of them RPBE), the mean absolute error was 0.41 eV (46% of the mean size) in rev-vdW-DF2, 0.50 (55%) in r²SCAN+rVV10, 0.35 (39%) in optB88-vdW and 0.16 (18%) in RPBE. On average rev-vdW-DF2 put the 7 from the gas 0.56 eV (77%) too low, the 5 splittings on the surface 0.29 eV (31%) too low and the 3 recombinations 0.28 eV (22%) too high. In rev-vdW-DF2, 29 differences between them of over 0.2 eV (0.87 on average) were 58% off, and 86% had the right sign. So rev-vdW-DF2 missed our pass mark (0.2 eV and 25%, with differences under 50% off and 85% right in sign). RPBE met it. Trends between faces are barely tested. No measured case had a halogen, a precursor or a large ligand, or was on Mo or a silicide.", "Against 9 binding energies of H, O and small molecules on Ru, Rh and Ir, derived from measurements, the mean absolute error was 0.33 eV (29% of the mean size) in rev-vdW-DF2, 0.49 (43%) in r²SCAN+rVV10, 0.33 (29%) in optB88-vdW and 0.29 (25%) in RPBE. In rev-vdW-DF2, all of them were too strong. RPBE's error is mostly that of NH₃ and two alkanes, which it binds too weakly or not at all. In rev-vdW-DF2, 7 differences between them of over 0.2 eV (0.61 on average) were 25% off, and 100% had the right sign. So rev-vdW-DF2 missed our pass mark (0.2 eV and 25%, with differences under 50% off and 85% right in sign). Trends between faces are barely tested. No measured case had a halogen, a precursor or a large ligand, or was on Mo or a compound."], "this_network": {"fragments": 56, "steps": {"with a saddle": 80, "with no saddle on their lowest proposed path": 2, "with an estimated top": 3, "dropped, since a fragment of theirs falls apart by itself": 1}, "layers": 15}, "how_steps_are_given": "Each functional's list is the reaction energy and the barrier (electronic, in eV), and log10 of the rate constant per second at 200, 300 and 400 °C. All are for the bare face, and count from reactants that lie apart, so crowding changes them. A rate is the constant times each reactant's coverage, and a landing's is for one site at its dose's pressure. The bonds and the prefactor are rev-vdW-DF2's, and the prefactor goes with the electronic barrier at 300 °C. The lists of fastest steps rank only scissions, chosen transfers and desorption, and not additions or most other reverse steps, which may be faster.", "cycle": {"simulation": "rev-vdW-DF2's at 400 °C", "outcome": "self-limited growth, with solid SiC favoured", "its last cycle's balance for each Co atom, to two figures, without traces but with side reactions, which an endless supply of gas can make huge": "Co(CH2CHCH2)(CO)3(g) + 2 SiH4(g) → CoSi2(s) + 1.1 C2H2(g) + 3 CO(g) + 3.9 H2(g) + 0.075 CH3(g) + 0.62 CH4(g)", "route": "One closed route along that cycle's net flows, for one unit of CoSi2. Others run beside it, so its net reaction needn't be the balance. On balance this route takes up no H2.", "net": {"reaction": "Co(CH2CHCH2)(CO)3(g) + 2 SiH4(g) → CoSi2(s) + 3/2 C2H2(g) + 3 CO(g) + 5 H2(g)", "electronic energy, and free energy at 200, 300 and 400 °C with each gas at 1 bar, in eV": {"rev-vdW-DF2": [4.17, -0.39, -1.21, -2.05], "r²SCAN+rVV10": [4.53, -0.03, -0.85, -1.69], "optB88-vdW": [4.34, -0.22, -1.04, -1.88], "RPBE": [4.08, -0.47, -1.29, -2.13]}, "agreement": "The functionals agree on the sign at 300 °C, where they differ by up to 0.44 eV, or 40% of its mean size.", "by_other_methods": {"about": "Enthalpy at 298 K, partly from measurement. The gases and the solid's free atoms are in each method, in Gaussians, with rev-vdW-DF2's vibrations. The atoms condense by their elements' measured enthalpies of sublimation (CRC Handbook, 2000), and a compound forms from its elements in rev-vdW-DF2. It has no spin–orbit coupling, whose lowering of a heavy atom would put deposition further downhill. No rate or simulation uses it. Against the tabulated enthalpies of 12 reductions of gaseous halides and oxides by H₂, the mean absolute error was 0.46 eV (20% of the mean size) in ωB97M-V, 0.55 (23%) in ωB97M(2) and 0.35 (15%) in CCSD(T). So ωB97M-V missed our pass mark (0.5 eV and 15%). On the 26 reactions by which the slabs' methods were checked, the mean absolute error was 0.72 eV (21% of the mean size) in ωB97M-V, 0.85 (25%) in ωB97M(2) and 0.32 (9.4%) in CCSD(T). On the 3 that burn ligands, the mean absolute error was 1.68 eV (2.7% of the mean size) in ωB97M-V, 1.68 (2.7%) in ωB97M(2) and 0.32 (2.1%) in CCSD(T) (on the 1 that gave a value). No scored case had Rh or Ir. The double hybrid ωB97M(2) can break down on Ni and Co complexes: it gives 4.0 eV for Ni(CO)4 → Ni + 4 CO, over twice CCSD(T)'s 1.9. No scored case had Co.", "enthalpy_at_25_°C_eV": {"ωB97M-V": 1.38, "ωB97M(2)": 5.02}}}, "doses": [{"dose": "Co(CH2CHCH2)(CO)3", "sum": "Co(CH2CHCH2)(CO)3(g) → Co* + CHCHCH* + 3 CO(g) + H2(g)", "steps": [{"step": "Co(CH2CHCH2)(CO)3(g) → Co(CH2CHCH2)(CO)3*", "rev-vdW-DF2": [-0.53, 0.0, 3.8, 3.7, 3.4], "r²SCAN+rVV10": [-0.64, 0.0, 3.8, 3.7, 3.7], "optB88-vdW": [-0.67, 0.0, 3.8, 3.7, 3.7], "RPBE": [0.31, 0.31, -4.2, -3.4, -2.8]}, {"step": "Co(CH2CHCH2)(CO)3* → Co(CO)3* + CH2CHCH2*", "note": "Its top isn't a converged saddle, but is held where a learned potential's was. In DFT further bonds parted beyond its top.", "rev-vdW-DF2": [-2.6, 0.1, 11.2, 11.4, 11.5], "r²SCAN+rVV10": [-3.02, 0.14, 10.8, 11.0, 11.2], "optB88-vdW": [-2.37, 0.09, 11.3, 11.4, 11.6], "RPBE": [-2.06, 0.0, 12.2, 12.2, 12.2], "log10_prefactor": 12.3}, {"step": "Co(CO)3* → Co(CO)2* + CO*", "rev-vdW-DF2": [-0.3, 0.31, 9.8, 10.4, 10.8], "r²SCAN+rVV10": [-0.3, 0.44, 8.4, 9.2, 9.7], "optB88-vdW": [-0.36, 0.28, 10.1, 10.6, 10.9], "RPBE": [-0.39, 0.3, 9.9, 10.4, 10.8], "bonds_at_the_saddle": "Co–C 2.16 Å", "log10_prefactor": 13.1}, {"step": "Co(CO)2* → Co(CO)* + CO*", "note": "Its lowest proposed path had no saddle. Any further barrier is the height of a pose on that path over the lowest one.", "rev-vdW-DF2": [-1.37, 0.12, 12.2, 12.5, 12.7], "r²SCAN+rVV10": [-1.51, 0.19, 11.4, 11.8, 12.1], "optB88-vdW": [-1.23, 0.22, 11.1, 11.6, 11.9], "RPBE": [-1.32, 0.22, 11.1, 11.6, 12.0], "log10_prefactor": 13.5}, {"step": "CH2CHCH2* → CH2CHCH* + H*", "rev-vdW-DF2": [-0.18, 0.66, 6.3, 7.4, 8.2], "r²SCAN+rVV10": [-0.31, 0.62, 6.8, 7.8, 8.5], "optB88-vdW": [-0.17, 0.7, 5.9, 7.0, 7.9], "RPBE": [-0.08, 0.73, 5.6, 6.8, 7.7], "bonds_at_the_saddle": "C–H 1.18 Å", "log10_prefactor": 13.2}, {"step": "CH2CHCH* → CHCHCH* + H*", "rev-vdW-DF2": [-0.37, 5.2, 6.7, 7.7], "r²SCAN+rVV10": [-0.55, 0.87, 5.4, 6.8, 7.8], "optB88-vdW": [-0.32, 0.97, 4.4, 6.0, 7.1], "RPBE": [-0.28, 0.92, 4.9, 6.4, 7.5], "bonds_at_the_saddle": "C–H 1.77 Å", "log10_prefactor": 14.5}, {"step": "Co(CO)* → Co* + CO*", "rev-vdW-DF2": [-0.18, 0.56, 6.8, 7.8, 8.5], "r²SCAN+rVV10": [-0.1, 0.66, 5.8, 7.0, 7.8], "optB88-vdW": [-0.23, 0.59, 6.5, 7.6, 8.3], "RPBE": [-0.23, 0.62, 6.2, 7.3, 8.1], "bonds_at_the_saddle": "Co–C 2.11 Å", "log10_prefactor": 12.7}, {"step": "CO* → CO(g)", "times": "3", "rev-vdW-DF2": [1.72, 1.72, -1.8, 1.2, 3.3], "r²SCAN+rVV10": [1.85, 1.85, -3.2, 0.1, 2.4], "optB88-vdW": [1.71, 1.71, -1.7, 1.3, 3.4], "RPBE": [1.39, 1.39, 1.7, 4.1, 5.8], "log10_prefactor": 16.3}, {"step": "2 H* → H2*", "rev-vdW-DF2": [0.13, 0.34, 10.7, 11.4, 11.8], "r²SCAN+rVV10": [0.29, 0.49, 9.2, 10.1, 10.7], "optB88-vdW": [0.09, 0.34, 10.7, 11.4, 11.8], "RPBE": [0.07, 0.31, 11.1, 11.7, 12.1], "bonds_at_the_saddle": "H–H 1.38 Å", "log10_prefactor": 14.4}, {"step": "H2* → H2(g)", "rev-vdW-DF2": [0.39, 0.39, 11.3, 11.8, 12.2], "r²SCAN+rVV10": [0.52, 0.52, 9.9, 10.7, 11.2], "optB88-vdW": [0.36, 0.36, 11.6, 12.1, 12.4], "RPBE": [0.22, 0.22, 13.0, 13.1, 13.1], "log10_prefactor": 15.3}]}, {"dose": "SiH4", "sum": "Co* + 2 SiH4(g) → CoSi2(s) + 4 H2(g)", "steps": [{"step": "SiH4(g) → SiH3* + H*", "times": "2", "note": "No minimum was found for SiH4*, whose pieces stand for it.", "rev-vdW-DF2": [-1.28, 0.0, 5.2, 5.1, 5.1], "r²SCAN+rVV10": [-1.64, 0.0, 5.2, 5.1, 5.1], "optB88-vdW": [-1.17, 0.0, 5.2, 5.1, 5.1], "RPBE": [-0.72, 0.0, 5.2, 5.1, 5.1]}, {"step": "SiH3* → SiH2* + H*", "times": "2", "rev-vdW-DF2": [0.03, 0.17, 11.9, 12.2, 12.4], "r²SCAN+rVV10": [-0.13, 0.16, 12.1, 12.3, 12.5], "optB88-vdW": [0.15, 0.2, 11.6, 11.9, 12.2], "RPBE": [0.06, 0.19, 11.7, 12.0, 12.3], "bonds_at_the_saddle": "Si–H 2.33 Å", "log10_prefactor": 13.7}, {"step": "SiH2* → SiH* + H*", "times": "2", "rev-vdW-DF2": [-0.36, 0.02, 12.9, 12.9, 12.9], "r²SCAN+rVV10": [-0.53, 0.0, 13.0, 13.1, 13.1], "optB88-vdW": [-0.28, 0.09, 12.2, 12.3, 12.4], "RPBE": [-0.4, 0.0, 13.0, 13.1, 13.1], "bonds_at_the_saddle": "Si–H 2.02 Å", "log10_prefactor": 13.1}, {"step": "SiH* → Si* + H*", "times": "2", "rev-vdW-DF2": [0.36, 0.63, 7.0, 8.1, 8.9], "r²SCAN+rVV10": [0.41, 0.77, 5.5, 6.9, 7.9], "optB88-vdW": [0.27, 0.56, 7.8, 8.8, 9.5], "RPBE": [0.41, 0.68, 6.4, 7.7, 8.5], "bonds_at_the_saddle": "Si–H 2.20 Å", "log10_prefactor": 13.7}, {"step": "2 H* → H2*", "times": "4", "values": "as above"}, {"step": "H2* → H2(g)", "times": "4", "values": "as above"}, {"step": "Co* → Co(s)", "reaction_energy_eV": {"rev-vdW-DF2": 1.18, "r²SCAN+rVV10": 1.08, "optB88-vdW": 1.07, "RPBE": 1.26}}, {"step": "1/2 Co(s) + Si* → 1/2 CoSi2(s)", "times": "2", "reaction_energy_eV": {"rev-vdW-DF2": -0.68, "r²SCAN+rVV10": -0.55, "optB88-vdW": -0.61, "RPBE": -0.56}}]}, {"dose": "H2", "sum": "CHCHCH* → 3/2 C2H2(g)", "steps": [{"step": "CHCHCH* → C2H2* + CH*", "times": "1/2", "rev-vdW-DF2": [0.79, 2.21, -8.9, -5.0, -2.2], "r²SCAN+rVV10": [0.64, 2.32, -10.1, -5.9, -3.0], "optB88-vdW": [0.81, 2.2, -8.8, -4.9, -2.1], "RPBE": [0.76, 2.24, -9.2, -5.2, -2.4], "bonds_at_the_saddle": "C–C 2.43 Å", "log10_prefactor": 14.5}, {"step": "C2H2* → C2H2(g)", "times": "3/2", "rev-vdW-DF2": [2.65, 2.65, -10.1, -5.3, -2.0], "r²SCAN+rVV10": [3.03, 3.03, -14.1, -8.6, -4.8], "optB88-vdW": [2.56, 2.56, -9.1, -4.5, -1.3], "RPBE": [2.01, 2.01, -3.2, 0.3, 2.8], "log10_prefactor": 18.0}, {"step": "CH2CHCH* → C2H2* + CH2*", "times": "1/2", "rev-vdW-DF2": [0.01, 1.23, 0.6, 2.8, 4.3], "r²SCAN+rVV10": [-0.13, 1.18, 1.1, 3.2, 4.7], "optB88-vdW": [0.0, 1.28, 0.0, 2.3, 4.0], "RPBE": [0.04, 1.29, -0.1, 2.2, 3.9], "bonds_at_the_saddle": "C–C 2.10 Å", "log10_prefactor": 13.6}, {"step": "CH2* + CH* → CH2CH*", "times": "1/2", "rev-vdW-DF2": [0.04, 1.2, 0.1, 2.3, 3.9], "r²SCAN+rVV10": [0.27, 1.44, -2.5, 0.2, 2.1], "optB88-vdW": [0.04, 1.18, 0.2, 2.5, 4.0], "RPBE": [0.04, 1.23, -0.3, 2.0, 3.6], "bonds_at_the_saddle": "C–C 2.06 Å", "log10_prefactor": 12.9}, {"step": "CH2CH* → C2H2* + H*", "times": "1/2", "rev-vdW-DF2": [0.11, 0.73, 6.2, 7.4, 8.2], "r²SCAN+rVV10": [-0.11, 0.63, 7.3, 8.2, 8.9], "optB88-vdW": [0.18, 0.81, 5.3, 6.6, 7.5], "RPBE": [0.22, 0.8, 5.4, 6.7, 7.6], "bonds_at_the_saddle": "C–H 1.45 Å", "log10_prefactor": 13.8}, {"step": "CHCHCH* + H* → CH2CHCH*", "times": "1/2", "rev-vdW-DF2": [0.37, 0.6, 2.9, 4.6], "r²SCAN+rVV10": [0.55, 1.42, -1.2, 1.5, 3.3], "optB88-vdW": [0.32, 1.29, 0.2, 2.6, 4.3], "RPBE": [0.28, 1.2, 1.2, 3.4, 5.0], "bonds_at_the_saddle": "C–H 1.77 Å", "log10_prefactor": 13.9}]}]}, "competing_reactions": {"fastest_steps_of_each_reactant_and_ligand": {"Co(CH2CHCH2)(CO)3*": [{"step": "Co(CH2CHCH2)(CO)3* → Co(CH2CHCH2)(CO)3(g)", "rev-vdW-DF2": [0.53, 0.53, 12.1, 12.9, 13.1], "r²SCAN+rVV10": [0.64, 0.64, 10.9, 11.9, 12.6], "optB88-vdW": [0.67, 0.67, 10.6, 11.6, 12.4], "RPBE": [-0.31, 0.0, 13.0, 13.1, 13.1], "log10_prefactor": 17.6}, {"step": "Co(CH2CHCH2)(CO)3* → Co(CO)3* + CH2CHCH2*", "values": "as above"}, {"step": "Co(CH2CHCH2)(CO)3* → Co(CH2CHCH)(CO)3* + H*", "rev-vdW-DF2": [-1.52, 0.1, 11.2, 11.1, 11.0], "r²SCAN+rVV10": [-2.07, 0.0, 13.0, 13.1, 13.0], "optB88-vdW": [0.36, 8.4, 8.8, 9.1], "RPBE": [-0.62, 1.09, 0.7, 2.4, 3.7], "bonds_at_the_saddle": "C–H 1.69 Å", "log10_prefactor": 12.0}], "H2*": [{"step": "H2* → 2 H*", "rev-vdW-DF2": [-0.13, 0.21, 12.0, 12.3, 12.5], "r²SCAN+rVV10": [-0.29, 0.2, 12.2, 12.5, 12.7], "optB88-vdW": [-0.09, 0.25, 11.7, 12.0, 12.3], "RPBE": [-0.07, 0.24, 11.8, 12.1, 12.3], "bonds_at_the_saddle": "H–H 1.38 Å", "log10_prefactor": 14.2}, {"step": "H2* → H2(g)", "values": "as above"}], "CH2CHCH2*": [{"step": "CH2CHCH2* → CH2CHCH* + H*", "values": "as above"}], "CO*": [{"step": "CO* → CO(g)", "values": "as above"}, {"step": "CO* → C* + O*", "rev-vdW-DF2": [-0.12, 2.06, -9.5, -5.8, -3.2], "r²SCAN+rVV10": [-0.36, 2.14, -10.3, -6.5, -3.8], "optB88-vdW": [-0.15, 2.07, -9.5, -5.8, -3.2], "RPBE": [0.16, 2.39, -13.0, -8.6, -5.6], "bonds_at_the_saddle": "C–O 1.78 Å", "log10_prefactor": 12.4}]}, "the_precursor_alone": {"about": "One dose and purge of the precursor on the clean face at 400 °C, in rev-vdW-DF2's simulation.", "gases_given_off_less_taken_up_per_nm2": {"CO(g)": 11, "H2(g)": 3.6, "Co(CH2CHCH2)(CO)3(g)": -3.6, "C2H2(g)": 0.0073}, "left_on_each_nm2": {"Si*": 5.1, "Co*": 4.0, "CHCHCH*": 3.6}, "one_of_its_routes": "Co(CH2CHCH2)(CO)3(g) → Co* + CHCHCH* + 3 CO(g) + H2(g)", "steps": [{"step": "Co(CH2CHCH2)(CO)3(g) → Co(CH2CHCH2)(CO)3*", "values": "as above"}, {"step": "Co(CH2CHCH2)(CO)3* → Co(CO)3* + CH2CHCH2*", "values": "as above"}, {"step": "Co(CO)3* → Co(CO)2* + CO*", "values": "as above"}, {"step": "Co(CO)2* → Co(CO)* + CO*", "values": "as above"}, {"step": "CH2CHCH2* → CH2CHCH* + H*", "values": "as above"}, {"step": "CH2CHCH* → CHCHCH* + H*", "values": "as above"}, {"step": "Co(CO)* → Co* + CO*", "values": "as above"}, {"step": "CO* → CO(g)", "times": "3", "values": "as above"}, {"step": "2 H* → H2*", "values": "as above"}, {"step": "H2* → H2(g)", "values": "as above"}]}, "by_thermodynamics": {"about": "Each reactant's most favourable overall reaction by itself or with the film, whatever its rate, among the calculated solids and this network's gases, by rev-vdW-DF2's free energy at 300 °C.", "Co(CH2CHCH2)(CO)3": {"reaction": "17/2 CoSi2(s) + Co(CH2CHCH2)(CO)3(g) → 19/2 CoSi(s) + 3/2 SiO2(s) + 6 SiC(s) + 5/2 H2(g)", "electronic energy, and free energy at 200, 300 and 400 °C with each gas at 1 bar, in eV": {"rev-vdW-DF2": [-11.69, -11.76, -11.69, -11.6], "r²SCAN+rVV10": [-12.51, -12.58, -12.5, -12.42], "optB88-vdW": [-12.02, -12.09, -12.01, -11.93], "RPBE": [-8.55, -8.62, -8.55, -8.46]}, "agreement": "The functionals agree on the sign at 300 °C, where they differ by up to 3.95 eV, or 35% of its mean size."}, "SiH4": {"reaction": "SiH4(g) → Si(s) + 2 H2(g)", "electronic energy, and free energy at 200, 300 and 400 °C with each gas at 1 bar, in eV": {"rev-vdW-DF2": [-0.24, -0.74, -0.84, -0.94], "r²SCAN+rVV10": [-0.18, -0.69, -0.78, -0.88], "optB88-vdW": [-0.2, -0.7, -0.8, -0.9], "RPBE": [0.0, -0.51, -0.6, -0.7]}, "agreement": "The functionals agree on the sign at 300 °C, where they differ by up to 0.24 eV, or 32% of its mean size."}, "H2": "none"}, "decomposition_in_the_gas": {"method": "Single points in Gaussian bases in our DFT code, on PBE0-D3(BJ) structures, for the single steps that a search with the learned potential OrbMol-v2 found likeliest. Saddles have transition-state theory's rates, and bonds that break without one a ceiling, from rejoining at every collision. The rates are for 10 Pa of the vapour in 100 Pa of N2, and are forward ones alone, so less is lost where the products rejoin. Surfaces, chains and routes of several steps aren't counted, and can be far faster. Against 5 measured rates of silanes' and aluminium alkyls' eliminations at high pressure, the rates were off by a mean factor of 18.1 in ωB97M-V, 19.8 in PBE0-D3(BJ) and 86.0 in r²SCAN-D4. As free-energy barriers, in ωB97M-V, 8 differences between them of over 0.2 eV (0.68 on average) were 29% off, and 100% had the right sign. So ωB97M-V missed our pass mark (tenfold, with differences under 50% off and 85% right in sign). No transition metal's rate was checked, nor the slowing at low pressure. These rates aren't in the simulation.", "Co(CH2CHCH2)(CO)3": {"fastest_at_400_°C": "Co(CH2CHCH2)(CO)3 → Co(CH2CHCH2)(CO)2 + CO", "log10 of a ceiling on the calculated channels' forward rate per second at 200, 300 and 400 °C": {"ωB97M-V": [5.6, 6.3, 6.6], "PBE0-D3(BJ)": [4.8, 5.8, 6.3], "r²SCAN-D4": [3.1, 4.9, 5.8], "ωB97M(2)": [0.8, 3.6, 5.1], "CCSD(T)": [4.6, 5.7, 6.3]}}, "SiH4": {"fastest_at_400_°C": "SiH4 → SiH2 + H2", "doubts": ["This molecule is one of the check's. At 837 °C and high pressure, ωB97M-V's rate for single molecules is 7.4 times too slow."], "log10 of the calculated channels' forward rate per second at 200, 300 and 400 °C": {"ωB97M-V": [-13.9, -9.4, -6.3], "PBE0-D3(BJ)": [-14.8, -10.2, -6.9], "r²SCAN-D4": [-15.2, -10.5, -7.2], "ωB97M(2)": [-14.9, -10.2, -7.0], "CCSD(T)": [-14.4, -9.8, -6.7]}}, "H2": {"fastest_at_400_°C": "H2 → 2 H", "log10 of a ceiling on the calculated channels' forward rate per second at 200, 300 and 400 °C": {"ωB97M-V": [-39.8, -31.6, -25.8], "PBE0-D3(BJ)": [-38.0, -30.1, -24.5], "r²SCAN-D4": [-39.4, -31.3, -25.6], "ωB97M(2)": [-39.8, -31.6, -25.8], "CCSD(T)": [-40.2, -31.9, -26.1]}}}}, "simulated_growth": {"about": "Simulated every 25 °C. Growth is the metal's atoms a nm² in the last cycle, and counts from 0.15. It's unlimited, as in chemical vapour deposition, if it's over 30 or if a dose of the precursor by itself still deposits over a quarter as much after 200 to 1,900 s of it, on the shared steps, which lack any traps or routes that this cycle's add. That deposit may then still be changing, by tenfold or more. What one reactant deposits otherwise is named at about that share, and etching is a net loss of the metal. Such rates assume an endless supply of gas. Self-limited growth needn't be saturated, since the cycle may clear the residues that stop a reactant by itself. A window is where growth is self-limited, the metal's share of the deposit is within 9 at.% of the film's, the precursor doesn't go on depositing with its residues, and no foreign solid is named. One is named only if it's favoured at the end of every dose (in unlimited growth, of the precursor's), among the elements and the incomplete set of compounds, nearly all binary, that were calculated. The face also has to hold over one atom a nm² of each of its foreign elements, even if only in whole ligands, so a solid may be favoured within a window too. Of several, the one that gains most for each of its atoms is named, though another may be more stable. All four functionals put every checked deposition from a halide, a carbonyl or RuO4 too far uphill, by about half of its enthalpy's mean size, so a lack of growth, or etching, may be false even where they agree.", "doubt": "The precursor's carbon has no sink in the model's main runs, so any that stays shuts the face, and limits the growth by assumption. A lack of deposition by the precursor alone, or a window's upper end, is therefore no sign that it's stable. In the other limit, if its carbon can also become graphite with no barrier, which may be too easy, the precursor alone first goes on depositing at 475 °C in rev-vdW-DF2. Only bare C atoms and chains become graphite, so any other fragments can jam the face, and delay that by over 100 K.", "rev-vdW-DF2": {"outcomes": {"50 to 175 °C": "no growth of CoSi2", "200 to 375 °C": "no growth of CoSi2, with solid SiC favoured", "400 to 475 °C": "self-limited growth, with solid SiC favoured", "500 to 650 °C": "self-limited growth"}, "°C": [100, 150, 200, 250, 300, 350, 400], "Co in a cycle": [0.012, 0, 0, 0, 0.011, 0.052, 0.31], "Si in a cycle": [0.024, 0, 0, 0, 0.022, 0.1, 0.62], "Co from the precursor alone, with no sink for its carbon": [0, 0, 0, 0, 0, 0, 0], "Co from the precursor alone, if its residues can form solids, and its carbon graphite, with no barrier": [0, 0, 0, 0, 0, 0, 0], "still_changing_in_the_last_cycle": "50 and 100 °C", "earlier_cycles_that_did_grow_where_the_last_doesn't,_if_ten_or_more": {"125 °C": 17, "250 °C": 11, "275 °C": 10, "375 °C": 11}, "C left in broken ligands by its first dose": [3.6, 4.2, 6.7, 10, 10, 11, 11], "at_375_°C_where_the_cycles_give_no_growth": {"left_on_each_nm2": {"Si*": 15, "CHCHCH*": 4.8}, "most_limiting_step": "CH2CHCH* → C2H2* + CH2*, in the dose and purge of H2. Its barrier on the bare face is 1.23 eV. Made ten times faster both ways, it raises the growth a few cycles later from 0.14 to 0.58, the most of 26 tried that pile up no residue. Over the last 20 of 200 more cycles the mean growth is 0.58 with that haste, and 0.14 without."}}, "r²SCAN+rVV10": {"outcomes": {"50 to 200 °C": "no growth of CoSi2", "225 to 350 °C": "no growth of CoSi2, with solid SiC favoured", "375 to 475 °C": "self-limited growth, with solid SiC favoured", "500 to 650 °C": "self-limited growth"}, "°C": [100, 150, 200, 250, 300, 350, 400], "Co in a cycle": [0, 0, 0, 0, 0.014, 0.058, 0.45], "Si in a cycle": [0, 0, 0, 0.0084, 0.028, 0.12, 0.9], "Co from the precursor alone, with no sink for its carbon": [0, 0, 0, 0, 0, 0, 0], "Co from the precursor alone, if its residues can form solids, and its carbon graphite, with no barrier": [0, 0, 0, 0, 0, 0, 0], "still_changing_in_the_last_cycle": "75 °C", "C left in broken ligands by its first dose": [6.5, 8.2, 11, 14, 15, 15, 15], "at_350_°C_where_the_cycles_give_no_growth": {"left_on_each_nm2": {"Si*": 15, "CHCHCH*": 4.9}, "most_limiting_step": "CH2CHCH* → C2H2* + CH2*, in the dose and purge of H2. Its barrier on the bare face is 1.18 eV. Made ten times faster both ways, it raises the growth a few cycles later from 0.058 to 0.61, the most of 23 tried that pile up no residue. Over the last 20 of 200 more cycles the mean growth is 0.61 with that haste, and 0.058 without."}}, "optB88-vdW": {"outcomes": {"50 to 150 °C": "no growth of CoSi2", "175 to 375 °C": "no growth of CoSi2, with solid SiC favoured", "400 to 500 °C": "self-limited growth, with solid SiC favoured", "525 to 650 °C": "self-limited growth"}, "°C": [100, 150, 200, 250, 300, 350, 400], "Co in a cycle": [0, 0, 0, 0, 0.0051, 0.035, 0.26], "Si in a cycle": [0, 0, 0, 0, 0.01, 0.069, 0.51], "Co from the precursor alone, with no sink for its carbon": [0.0089, 0.013, 0, 0, 0, 0, 0], "Co from the precursor alone, if its residues can form solids, and its carbon graphite, with no barrier": [0.0089, 0.013, 0, 0, 0, 0, 0], "still_changing_in_the_last_cycle": "50 and 100 °C", "earlier_cycles_that_did_grow_where_the_last_doesn't,_if_ten_or_more": {"325 °C": 10, "350 °C": 10, "375 °C": 13}, "C left in broken ligands by its first dose": [3.4, 5.3, 9.8, 10, 10, 10, 11], "at_375_°C_where_the_cycles_give_no_growth": {"left_on_each_nm2": {"Si*": 15, "CHCHCH*": 4.8}, "most_limiting_step": "CH2CHCH* → C2H2* + CH2*, in the dose and purge of H2. Its barrier on the bare face is 1.28 eV. Made ten times faster both ways, it raises the growth a few cycles later from 0.11 to 0.28, the most of 28 tried that pile up no residue. Over the last 20 of 200 more cycles the mean growth is 0.28 with that haste, and 0.11 without."}}, "RPBE": {"outcomes": {"50 to 650 °C": "no growth of CoSi2"}, "°C": [100, 150, 200, 250, 300, 350, 400], "Co in a cycle": [0, 0, 0, 0, 0, 0, 0], "Si in a cycle": [0.006, 0, 0, 0, 0, 0, 0.0092], "Co from the precursor alone, with no sink for its carbon": [0, 0, 0, 0, 0, 0, 0], "Co from the precursor alone, if its residues can form solids, and its carbon graphite, with no barrier": [0, 0, 0, 0, 0, 0, 0], "still_changing_in_the_last_cycle": "100 to 125 °C", "C left in broken ligands by its first dose": [0, 0, 0, 0, 0, 0.008, 0.014], "at_400_°C_where_the_cycles_give_no_growth": {"left_on_each_nm2": {"Si*": 15}, "most_limiting_step": "Co(CH2CHCH2)(CO)3* → Co(CO)3* + CH2CHCH2*, in the dose and purge of Co(CH2CHCH2)(CO)3. Its barrier on the bare face is 0.00 eV. Made ten times faster both ways, it raises the growth a few cycles later from 0.0046 to 0.022, the most of 24 tried that pile up no residue. Over the last 20 of 200 more cycles the mean growth is 0.022 with that haste, and 0.0046 without."}}, "rev-vdW-DF2, if every adsorbate crowds every other": {"50 to 150 °C": "no growth of CoSi2", "175 to 375 °C": "no growth of CoSi2, with solid SiC favoured", "400 to 450 °C": "self-limited growth, with solid C favoured", "475 °C": "self-limited growth", "500 °C": "self-limited growth; the precursor by itself deposits more if its residues can form Co3C (which is unstable to its elements at 300 °C, and so stands for an impure film)", "525 to 650 °C": "no growth of CoSi2; the precursor by itself deposits more if its residues can form Co3C (which is unstable to its elements at 300 °C, and so stands for an impure film)"}}, "one_simulated_cycle": {"about": "Cycle 100 of rev-vdW-DF2's simulation at 400 °C, on each nm². Only the largest amounts are given.", "doses": [{"dose": "Co(CH2CHCH2)(CO)3", "gases_given_off_less_taken_up": {"CO(g)": 0.93, "H2(g)": 0.32, "Co(CH2CHCH2)(CO)3(g)": -0.31, "C2H2(g)": 0.0082}, "left_after_its_purge": {"Si*": 15, "CHCHCH*": 4.0, "Co*": 0.28}, "change_in_solids": {"CoSi2(s)": 0.028}}, {"dose": "SiH4", "gases_given_off_less_taken_up": {"H2(g)": 1.2, "SiH4(g)": -0.62, "C2H2(g)": 0.018}, "left_after_its_purge": {"Si*": 15, "CHCHCH*": 4.0}, "change_in_solids": {"CoSi2(s)": 0.28}}, {"dose": "H2", "gases_given_off_less_taken_up": {"H2(g)": -0.35, "C2H2(g)": 0.31, "CH4(g)": 0.19, "CH3(g)": 0.023, "CH3CHCH2(g)": 0.014}, "left_after_its_purge": {"Si*": 15, "CHCHCH*": 3.7}, "change_in_solids": {}}]}, "simulated_window_up_to_400_°C": {"rev-vdW-DF2": "none", "r²SCAN+rVV10": "none", "optB88-vdW": "none", "RPBE": "none", "agreement": "No functional has one.", "rev-vdW-DF2, if every adsorbate crowds every other": "none", "self-limited growth, without the window's other conditions": {"rev-vdW-DF2": "400 °C", "r²SCAN+rVV10": "375 to 400 °C", "optB88-vdW": "400 °C", "RPBE": "none"}}}